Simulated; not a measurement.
{"formula": "Y2Pt9Ge", "space_group": "P4/mmm", "property": "orbital make-up of the electronic states", "method": {"name": "r²SCAN, with Löwdin's projections of the states", "program": "our DFT code", "known_error": "In our tests on 61 crystals, our DFT code and VASP agreed within 0.05 eV on a centre and 1 point on a share nine times in ten, but another choice of orbitals often changes a share by 10 to 60% of itself, and typically moves a centre by 0.1 eV, or by 0.3 for an early metal's d and 0.7 for a metal's p."}, "notes": ["Our DFT code projects the states on free atoms' orbitals, made orthogonal by Löwdin's method, and our own script averages over energy, so counts and shares are approximate.", "A shell's centre is the mean energy of the middle 80% of its filled states, over all its element's atoms, and its marks are the means around their 10% and 90% points. Its count includes its share of the bonds, so a formally empty shell has one too.", "Energies are from the Fermi level, and states are counted down to −12 eV, or −17 for Y 4d, Ge 4s and Ge 4p. A shell may have gaps between its marks, so its centre is a mean and needn't be a level. Weight in a distant band can pull a mark far out, and the centre too.", "Densities of states are of both spins, and are converged to about 5%, except beside narrow peaks and in dips. Those at the Fermi level are averaged over about 0.1 eV, so beside a steep edge they take in its tail.", "The rest of the states lies in shells that aren't named, such as most elements' outer s, or in no orbital, as between the atoms. Most metals' empty p shells aren't projected on, so their neighbours' counts and shares take in part of that weight.", "The d shell of Y is wide enough to take in part of the neighbours' states, so its weight in the filled states and at the Fermi level can be too high.", "These states are calculated without spin–orbit coupling, which would split Pt 5d."], "structure": {"cell": {"a": 4.066, "c": 12.003}, "sites": [["Y", "2g", 0, 0, 0.3297], ["Pt", "1c", 0.5, 0.5, 0], ["Pt", "2e", 0, 0.5, 0.5], ["Pt", "2h", 0.5, 0.5, 0.3255], ["Pt", "4i", 0, 0.5, 0.1537], ["Ge", "1a", 0, 0, 0]], "relaxed_in": "r²SCAN", "starting_structure": "a calculated one from the Alexandria database"}, "values": {"filled_shells": {"Y 4d": {"electrons_per_atom": 2.2, "centre_eV": -3.44, "lower_mark_eV": -5.7, "upper_mark_eV": -0.9}, "Pt 5d": {"electrons_per_atom": 9.0, "centre_eV": -3.21, "lower_mark_eV": -5.4, "upper_mark_eV": -1.1}, "Ge 4s": {"electrons_per_atom": 1.6, "centre_eV": -8.94, "lower_mark_eV": -11.3, "upper_mark_eV": -1.5}, "Ge 4p": {"electrons_per_atom": 2.5, "centre_eV": -5.42, "lower_mark_eV": -7.5, "upper_mark_eV": -1.7}}, "states_at_the_fermi_level_per_eV_per_atom": 0.52, "mean_states_per_eV_per_atom_in_ranges_from_the_fermi_level": {"−1.5 to 0 eV": 0.76, "−0.3 to 0 eV": 0.73, "0 to 0.3 eV": 0.37, "0 to 1.5 eV": 0.29}, "shares_at_the_fermi_level_percent": {"Pt 5d": 86, "Y 4d": 4, "Ge 4p": 1, "the rest": 9}, "states_at_the_fermi_level_per_eV_per_atom_of_its_element": {"Y 4d": 0.12, "Pt 5d": 0.6, "Ge 4s": 0.005, "Ge 4p": 0.072}}, "ground_state": {"method": "r²SCAN", "program": "our DFT code", "energy_above_hull_meV_per_atom": 77, "magnetic_order": "none"}, "notes_on_the_results": {"notes": ["Within 1.5 eV of the Fermi level the density of states, per eV and atom and averaged over about 0.1 eV, is highest (1.34) at the lower end of that range. Within 1.5 eV of the Fermi level it is lowest (0.15) at +0.65 eV."]}, "run_times": {"this_property": ["Our DFT code, r²SCAN single point with density of states (12 atoms, 243 k-points, 1,536-point k-mesh for the density of states): 50 s on 16 vCPUs (Intel Xeon)."]}}